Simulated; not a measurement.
{"formula": "La4BiPS2", "space_group": "P2/m", "property": "plasma frequency and Fermi velocity", "method": {"name": "r²SCAN+rVV10", "program": "The DFT code and BoltzTraP2 26.3.1", "known_error": "In our tests on 28 metals, its plasma frequencies missed the measured ones by 13% in the median and were mostly too high, most of all in the magnets Fe and FeSn, at 1.7 and 2.6 times the measured."}, "notes": ["BoltzTraP2 interpolated the bands from 1808 irreducible k-points. The sums over the Fermi surface are at 300 K, without spin–orbit coupling. The plasma frequency is Drude's, unscreened. All electrons are taken to have one mean free path λ, which isn't calculated. Correlations that make electrons heavier are left out."], "values": {"plasma_frequency_eV": 3.2, "rms_fermi_velocity_1e5_m_per_s": 5.19, "resistivity_times_mean_free_path_1e-16_ohm_m2": 26.1, "lowest_plasma_frequency_eV": 2.95, "highest_plasma_frequency_eV": 3.48, "resistivity_times_mean_free_path_along_best_axis_1e-16_ohm_m2": 22.5, "resistivity_times_mean_free_path_along_worst_axis_1e-16_ohm_m2": 29.8}, "structure": {"cell": {"a": 7.414, "b": 4.322, "c": 7.56, "beta": 109.49}, "sites": [["La", "2m", 0.2536, 0, 0.7366], ["La", "2n", 0.2658, 0.5, 0.2714], ["Bi", "1a", 0, 0, 0], ["P", "1f", 0, 0.5, 0.5], ["S", "1e", 0.5, 0.5, 0], ["S", "1g", 0.5, 0, 0.5]], "relaxed_in": "r²SCAN+rVV10", "starting_structure": "a calculated one from the Alexandria database"}, "ground_state": {"method": "r²SCAN+rVV10", "program": "dft", "energy_above_hull_meV_per_atom": 76, "magnetic_order": "none"}, "notes_on_the_results": {"notes": ["The plasma frequency is 3.48 eV at 7° from a, 3.13 along b and 2.95 at 7° from the normal to the ab plane, with a root mean square of 3.20. On their own k-mesh, these sums have 0.41 states per eV and atom at the Fermi level.", "The resistivity times λ is 22.5 × 10⁻¹⁶ Ω m² at 9° from the normal to the bc plane, 27.1 along b and 29.8 at 9° from c, with a harmonic mean of 26.1."]}, "run_times": {"this_property": ["r²SCAN+rVV10 single point with band energies, 7 runs (8 atoms, 224 k-points): from 10 s (bands at 320 k-points) to 45 s (bands at 1,808 k-points) on 16 vCPUs (AMD EPYC), summing to 2.3 min.", "BoltzTraP2, band interpolation and Boltzmann transport, 4 runs (8 atoms): from 3 s (3 bands, 100 irreducible k-points) to 16 s (4 bands, 1,808 irreducible k-points) on 4 vCPUs (AMD EPYC), summing to 27 s.", "Together these used 39 vCPU-minutes."]}}